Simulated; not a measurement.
{"formula": "Cs3RbMg2Cl8", "space_group": "P-3m1", "property": "Bader charges", "method": {"name": "r²SCAN+rVV10, with Bader's analysis of the density", "program": "our DFT code", "known_error": "In our tests on over 100 crystals, our DFT code's and VASP's mean charges of an element differed by 0.01 e in the median, and by about 0.3 e at most, in perchlorates, where our DFT code's match a calculation with all the electrons."}, "notes": ["A Bader charge is not an oxidation state: in a salt it's usually smaller, and in an alloy it also counts how the atoms share the space.", "Our own script averages the atoms' charges, and gives any maximum of the density on a bond between two like atoms of a non-metal or metalloid to those atoms.", "The remaining notes are on the crystal's structure and ground state.", "The gap of a halide in r²SCAN+rVV10 is typically 25 to 35% too narrow, by our tests."], "structure": {"cell": {"a": 7.562, "c": 9.811}, "sites": [["Cs", "1a", 0, 0, 0], ["Cs", "2d", "1/3", "2/3", 0.378], ["Rb", "1b", 0, 0, 0.5], ["Mg", "2d", "1/3", "2/3", 0.8123], ["Cl", "2d", "1/3", "2/3", 0.0448], ["Cl", "6i", 0.1732, 0.8268, 0.7084]], "relaxed_in": "r²SCAN+rVV10", "starting_structure": "a calculated one from the Alexandria database"}, "values": {"mean_charges_e": {"Cs": 0.89, "Rb": 0.84, "Mg": 1.72, "Cl": -0.87}, "mean_basin_volumes_Å3": {"Cs": 42.2, "Rb": 25.2, "Mg": 5.9, "Cl": 40.1}}, "ground_state": {"method": "r²SCAN+rVV10", "program": "our DFT code", "energy_above_hull_meV_per_atom": 77, "magnetic_order": "none"}, "run_times": {"this_property": ["Our DFT code, r²SCAN+rVV10 single point with Bader charges (14 atoms, 100 k-points): 29 s on 4 vCPUs (Intel Xeon)."]}}